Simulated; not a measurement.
{"formula": "Ca2BN2", "space_group": "I4/mmm", "property": "band gap", "method": {"name": "HSE06, without phonons or spin–orbit coupling", "program": "dft", "known_error": "In our tests HSE06 left no gap in two magnets that are measured to have one of about 1 eV or more."}, "notes": ["The calculation keeps the crystal's symmetry, so it could miss a gap that needs orbitals or charges to order, or atoms to pair."], "caution": "The crystal's structure or ground state is in some doubt; see the notes after the results.", "structure": {"cell": {"a": 4.663, "c": 8.352}, "sites": [["Ca", "4d", 0, 0.5, 0.25], ["B", "2a", 0, 0, 0], ["N", "4e", 0, 0, 0.1617]], "relaxed_in": "r²SCAN", "starting_structure": "a calculated one from the Alexandria database"}, "values": {"band_gap_eV": 0.0}, "ground_state": {"method": "r²SCAN", "program": "dft", "energy_above_hull_meV_per_atom": 102, "band_gap_eV": 0.0, "magnetic_order": "ferromagnetic", "kind_of_order_is_decided_in_this_method": false}, "notes_on_the_results": {"notes": ["It isn't counted as a half-metal in HSE06: the majority spin has a gap of 0.84 eV, but the Fermi level lies at or beyond its lower edge.", "The remaining notes are on the crystal's structure and ground state.", "The magnetic order is undecided, since no order with opposed spins was tried. DFT often gives a metal weak moments that the real one lacks, so this one's may not be real."]}, "run_times": {"this_property": ["HSE06 single point with band energies (5 atoms, 6×6×6 k-mesh, bands at 2 k-points, spin-polarised): 14 s on 16 vCPUs (AMD EPYC)."]}}